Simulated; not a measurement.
{"formula": "AgZn2F6", "space_group": "P4_2/mnm", "property": "Bader charges", "method": {"name": "r²SCAN, with Bader's analysis of the density", "program": "our DFT code", "known_error": "In our tests on over 100 crystals, our DFT code's and VASP's mean charges of an element differed by 0.01 e in the median, and by about 0.3 e at most, in perchlorates, where our DFT code's match a calculation with all the electrons."}, "notes": ["A Bader charge is not an oxidation state: in a salt it's usually smaller, and in an alloy it also counts how the atoms share the space.", "Our own script averages the atoms' charges, and gives any maximum of the density on a bond between two like atoms of a non-metal or metalloid to those atoms.", "The remaining notes are on the crystal's structure and ground state.", "r²SCAN can choose the wrong magnetic order, or give one to a crystal that really has none."], "caution": "The crystal's structure or ground state is in some doubt; see the notes after the results.", "values": {"mean_charges_e": {"Ag": 1.29, "Zn": 1.54, "F": -0.73}, "mean_basin_volumes_Å3": {"Ag": 15.0, "Zn": 8.7, "F": 13.3}}, "structure": {"cell": {"a": 4.739, "c": 9.983}, "sites": [["Ag", "2a", 0, 0, 0], ["Zn", "4e", 0, 0, 0.3303], ["F", "4f", 0.3118, 0.3118, 0], ["F", "8j", 0.2925, 0.2925, 0.3192]], "relaxed_in": "r²SCAN", "starting_structure": "a calculated one from the Alexandria database"}, "ground_state": {"method": "r²SCAN", "program": "our DFT code", "energy_above_hull_meV_per_atom": 38, "magnetic_order": "antiferromagnetic"}, "notes_on_the_results": {"notes": ["The remaining notes are on the crystal's structure and ground state.", "Without a U, the gap in r²SCAN of a compound with moments on an open d shell can be several times too narrow."]}, "run_times": {"this_property": ["Our DFT code, r²SCAN single point with Bader charges (36 atoms, 96 k-points, spin-polarised): 41 s on 16 vCPUs (AMD EPYC)."]}}